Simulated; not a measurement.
{"formula": "RbLiTcBr6", "space_group": "P-31c", "property": "magnetic ground state among collinear orders", "method": {"name": "r²SCAN+rVV10", "program": "dft", "known_error": "On insulators without a U in our tests, it told rightly whether a magnet has a net moment or is an antiferromagnet in 124 of 135, missed measured ordered moments by 0.4 μB on average, and gave an order to 9 of 22 that really have none. Its competing phases and elements may have used any of our builds. Put on one zero, their energies agreed within 0.13 meV per atom in nine of ten, but about one magnetic run in fifty ended in another state."}, "notes": ["The moments are spins alone, and a site's is that within a sphere whose radius is about 0.4 of its atom's shortest bond. That holds only a third to three quarters of a 4d or 5d ion's spin.", "Without a U, the gap in r²SCAN+rVV10 of a compound with moments on an open d shell can be several times too narrow.", "The nearest spins form triangles, whose three spins can't all be opposed. So a non-collinear order, which this search leaves out, may be lower."], "caution": "Some of these results are doubtful; see the notes after them.", "values": {"magnetic_order": "antiferromagnetic", "kind_of_order_is_decided_in_this_method": true, "net_moment_μB_per_formula_unit": 0.0, "site_moments_μB": {"Tc": [2.19, -2.19], "Br": [0.03, -0.03]}, "list_of_orders": [{"order": "the ground state's order (spins opposed in 2/3 of the Tc–Tc pairs at 6.73 Å and 2/3 at 8.49 Å)", "energy_meV_per_magnetic_atom": -3.3}, {"order": "spins opposed in 2/3 of the Tc–Tc pairs at 6.73 Å and half at 8.49 Å", "energy_meV_per_magnetic_atom": -3.3}, {"order": "spins opposed in 2/3 of the Tc–Tc pairs at 6.73 Å and 1/3 at 8.49 Å", "energy_meV_per_magnetic_atom": -3.2}, {"order": "spins opposed in none of the Tc–Tc pairs at 6.73 Å and all at 8.49 Å", "energy_meV_per_magnetic_atom": -0.5}, {"order": "parallel spins", "energy_meV_per_magnetic_atom": 0}]}, "structure": {"cell": {"a": 6.733, "c": 15.089}, "sites": [["Rb", "2b", 0, 0, 0], ["Li", "2c", "1/3", "2/3", 0.25], ["Tc", "2d", "2/3", "1/3", 0.25], ["Br", "12i", 0.0184, 0.3729, 0.6531]], "relaxed_in": "r²SCAN+rVV10", "starting_structure": "a calculated one from the Alexandria database"}, "ground_state": {"method": "r²SCAN+rVV10", "program": "dft", "energy_above_hull_meV_per_atom": 70}, "notes_on_the_results": {"notes": ["By their coarse meshes of k-points, the list's energies can be several meV off.", "Spins are opposed in 2/3 of the Tc–Tc pairs at 6.73 Å and in 2/3 at 8.49 Å. The spins form alternating (110) layers, 3.4 Å apart. With its spins parallel, the net moment is 3.00 μB per formula unit, which counts the spin outside the spheres too.", "This is the lowest state found from seven collinear starts. The list's distances and energies, per Tc, are from rougher runs with fewer k-points, on the structure relaxed from parallel spins. With the full k-points, and relaxed only where that promised a gain, this state lies 3.3 meV per Tc below parallel spins. Relaxing this order promised next to no gain, so its structure is the one to which the parallel start relaxed. The list leaves out further states, from −0.2 up."]}}